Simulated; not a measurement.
{"material": "amorphous H₄₂C₂₃N₁₈Si₁₇ at 2.080 g/cm³", "nominal_atomic_percent": {"C": 23.0, "H": 42.0, "N": 18.0, "Si": 17.0}, "how_its_cells_were_made": "Learned potentials (NEPs) cooled 6 melts of about 141 atoms (starting temperature 3800 to 4000 K) at 8.2 to 35 K/ps, at the stated density. Of several coolings of each, the amorphous one of lowest energy was annealed by the learned potential PET-MAD. The amorphous ones were 6 from NEP89. VASP, in r²SCAN+rVV10 without spin, then relaxed each glass's atoms at 0 K. Springs hindered gas molecules from forming while it was hot. The density is an input. So fast a quench leaves far more dangling bonds than a real film has, and the composition may really crystallise or unmix.", "remarks": ["Some of these results are doubtful; see the notes after them."], "cell": "Number 2 of 6. One cell's values scatter about the glass's.", "atoms_in_the_cell": {"C": 32, "H": 59, "N": 25, "Si": 24}, "structure": {"method": "A learned potential's quench, last relaxed in r²SCAN+rVV10 by our DFT code.", "cubic_cell_side_angstrom": 10.543, "positions_angstrom": {"C": [[1.56, 1.89, 0.37], [8.31, 8.54, 8.4], [2.99, 9.42, 0.79], [4.93, 4.49, 4.18], [8.99, 3.7, 4.66], [5.51, 2.45, 5.62], [3.82, 8.36, 0.1], [4.49, 3.04, 4.62], [8.49, 3.27, 3.34], [2.33, 9.08, 2.14], [6.65, 9.28, 1.61], [5.45, 0.44, 8.45], [7.63, 3.9, 2.52], [4.53, 10.3, 9.25], [10.32, 4.06, 7.31], [2.04, 4.8, 0.0], [1.62, 7.19, 8.1], [8.55, 0.66, 0.05], [7.12, 6.78, 6.69], [1.7, 7.74, 6.7], [1.04, 1.92, 9.69], [4.68, 8.98, 9.59], [8.41, 7.47, 7.24], [6.92, 9.08, 8.52], [5.8, 8.22, 8.99], [0.94, 5.79, 0.31], [2.15, 0.02, 7.47], [5.97, 3.4, 6.77], [6.67, 10.37, 8.15], [9.34, 3.07, 7.9], [10.11, 5.37, 10.42], [9.07, 8.15, 9.72]], "H": [[7.09, 5.76, 7.09], [0.26, 3.66, 6.43], [10.04, 7.8, 9.33], [3.0, 5.31, 10.54], [3.7, 0.33, 9.64], [9.87, 10.1, 6.56], [9.82, 4.43, 0.37], [6.42, 2.13, 5.09], [4.48, 7.83, 0.8], [8.81, 1.24, 9.7], [1.86, 6.93, 5.98], [6.16, 7.41, 9.63], [8.82, 6.88, 4.66], [5.09, 1.53, 6.06], [2.71, 6.42, 1.74], [8.54, 4.63, 5.02], [10.1, 5.16, 9.35], [3.16, 7.58, 10.22], [10.07, 3.84, 4.65], [9.84, 5.0, 7.01], [7.34, 9.16, 5.22], [9.14, 3.25, 8.96], [7.47, 0.43, 7.71], [9.11, 6.69, 7.54], [3.63, 10.29, 0.94], [6.01, 4.56, 4.31], [7.81, 5.21, 9.13], [2.23, 9.76, 0.07], [0.23, 6.34, 4.65], [7.7, 9.09, 1.4], [6.2, 8.33, 1.89], [6.74, 4.06, 6.37], [8.39, 3.1, 7.38], [5.25, 1.46, 8.18], [8.92, 7.99, 6.42], [2.42, 3.62, 7.81], [8.89, 9.39, 8.03], [5.46, 2.62, 10.19], [2.52, 6.62, 8.36], [1.42, 0.97, 0.92], [7.59, 0.2, 10.36], [0.74, 8.2, 6.42], [9.72, 2.05, 7.8], [0.89, 5.98, 1.37], [0.52, 1.05, 9.29], [2.85, 0.8, 7.78], [1.1, 2.78, 9.04], [6.47, 2.81, 7.53], [1.18, 6.78, 10.44], [2.54, 8.05, 2.44], [6.16, 9.63, 0.7], [8.79, 2.91, 5.38], [1.51, 8.0, 8.83], [0.78, 6.51, 8.23], [0.57, 4.34, 8.0], [1.93, 4.42, 9.53], [4.34, 5.88, 9.28], [1.53, 10.27, 8.33], [4.13, 7.2, 3.29]], "N": [[6.27, 3.14, 10.49], [4.29, 7.3, 4.29], [6.83, 8.53, 4.6], [2.84, 1.23, 2.94], [3.24, 3.44, 7.24], [5.7, 5.61, 1.49], [4.83, 4.99, 9.22], [2.42, 4.92, 4.99], [5.83, 1.52, 2.33], [10.5, 1.0, 3.25], [8.03, 0.36, 3.7], [8.4, 1.6, 1.17], [7.44, 5.64, 9.98], [8.45, 6.65, 1.9], [3.9, 3.37, 1.75], [2.93, 5.78, 2.49], [4.6, 8.76, 6.42], [4.43, 6.0, 6.77], [4.85, 10.03, 3.74], [1.58, 2.15, 5.22], [1.32, 3.53, 2.72], [0.28, 6.09, 3.67], [10.22, 0.06, 5.75], [2.4, 9.97, 5.0], [10.0, 8.8, 3.44]], "Si": [[8.71, 6.55, 0.17], [9.88, 7.22, 2.74], [1.65, 5.08, 3.46], [2.84, 3.3, 5.55], [3.1, 10.17, 3.46], [7.33, 6.88, 4.76], [2.25, 3.38, 1.2], [5.12, 8.72, 4.78], [9.61, 10.28, 4.17], [4.41, 4.87, 2.39], [8.94, 1.57, 2.77], [1.36, 1.99, 3.49], [4.62, 4.45, 7.58], [7.15, 5.69, 2.58], [1.35, 0.54, 5.88], [3.97, 5.8, 5.1], [9.8, 9.72, 0.06], [0.43, 8.96, 1.92], [2.89, 9.16, 6.46], [6.94, 2.54, 1.39], [6.41, 10.52, 2.96], [6.02, 4.84, 10.46], [4.32, 2.16, 2.92], [5.39, 7.41, 7.22]]}}, "density": {"method": "It's an input.", "g_per_cm3": 2.08}, "pressure": {"method": "The static pressure at that density, in r²SCAN+rVV10 by our DFT code.", "known_error": "It was within 1.5 GPa of VASP's in 19 films. It depends on the quench, and isn't a prediction of a deposited film's stress.", "gpa": 1.9}, "thermal_conductivity": {"method": "Calculated by the harmonic theory of Allen and Feldman, in r²SCAN+rVV10 without spin, by our plane-wave PAW DFT code. That relaxed the cell's atoms again at its volume, to 0.003 eV/Å, and found its force constants by perturbation theory, at 500 eV and the k-point (¼, ¼, ¼). They were interpolated to 4×4×4 wavevectors. The long-ranged forces of the Born charges are left out in this cell, where the filled and empty levels at that k-point, which may be a defect's, lie within 0.5 eV, and the levels there are smeared by 0.05 eV. A mode's diffusivity sums its couplings to the others by the heat flux, and we gave that sum's delta function a Gaussian's standard deviation of 1.9 meV, which is four spacings of the lower half of the modes. The modes have Bose–Einstein statistics, and the structure is frozen at every temperature. Anharmonicity, the long free paths of sound waves, any electrons' heat and a film's interfaces are left out.", "known_error": "It failed its check, and can read far too low. For 17 films of silicon nitride, silicon and carbon at room temperature, it gave a median 0.7 of the measured value, and 0.4 to 1.0 for eight in ten. It told them apart no better than one constant does. Hydrogenated silicon came out at a third of the measured value, and a bulk diamond-like carbon at under a tenth. Three carbon films read 0.8 to 1.5 at room temperature, and 0.4 to 0.9 at 100 K.", "at_300_k_w_per_m_k": 0.799, "along_x_y_and_z_at_300_k_w_per_m_k": [0.823, 0.847, 0.727], "by_temperature_w_per_m_k": {"100 K": 0.358, "150 K": 0.526, "200 K": 0.647, "250 K": 0.735, "300 K": 0.799, "400 K": 0.884, "500 K": 0.935, "600 K": 0.967}}, "notes_on_the_results": {"remarks": ["The cells together hold free molecules, which a real film might lose: 2 C2H6, 3 CH4."]}, "run_times": ["r²SCAN+rVV10 relaxation, perturbation theory and Allen–Feldman sums in our DFT code (140 atoms): 561 s on 16 vCPUs (AMD EPYC)."]}